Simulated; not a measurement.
{"formula": "Na4Zr2Ge3O12", "space_group": "R-3c", "property": "spin–orbit splittings at the band edges", "method": {"name": "r²SCAN with spin–orbit coupling", "program": "dft", "known_error": "In our tests on 11 semiconductors with no atom heavier than tellurium, r²SCAN's split-off energies were typically 5% under the measured ones (in Carrier and Wei, arXiv:cond-mat/0403409), while its gaps are usually too narrow, and its spin splittings have had only one test against measurement (Sakano et al., arXiv:1205.3005)."}, "notes": ["The bands, and so the gap, were made self-consistent with spin–orbit coupling, with no atom moved.", "The crystal has an inversion, which with time reversal keeps every level twofold, so no band's spins are split.", "The remaining notes are on the crystal's structure and ground state.", "The gap in r²SCAN is typically 20 to 30% too narrow, by our tests."], "values": {"r²SCAN_gap_without_the_coupling_eV": 4.52, "r²SCAN_gap_with_the_coupling_eV": 4.52, "valence_top_at": "Γ", "conduction_bottom_at": "Γ", "valence_spin_splitting_meV": 0, "valence_spin_splitting_coefficient_α_eV_Å": 0, "conduction_spin_splitting_meV": 0, "conduction_spin_splitting_coefficient_α_eV_Å": 0}, "structure": {"cell": {"a": 9.502, "c": 22.302}, "sites": [["Na", "6b", 0, 0, 0], ["Na", "18e", 0.3794, 0, 0.25], ["Zr", "12c", 0, 0, 0.1438], ["Ge", "18e", 0.7044, 0, 0.25], ["O", "36f", 0.0141, 0.1962, 0.6864], ["O", "36f", 0.0182, 0.1784, 0.4192]], "relaxed_in": "r²SCAN", "starting_structure": "a calculated one from the Materials Project"}, "ground_state": {"method": "r²SCAN", "program": "dft", "energy_above_hull_meV_per_atom": 14, "magnetic_order": "none"}, "notes_on_the_results": {"notes": ["Without the coupling, neither edge is a threefold level that lies clear of the other bands, so no split-off energy is given.", "The remaining notes are on the crystal's structure and ground state.", "The crystal's relaxation began in space group R-3 with 42 atoms in the primitive cell, and ended within 0.03 Å of the higher symmetry of space group R-3c."]}, "run_times": {"this_property": ["r²SCAN+SOC single point with band energies (42 atoms, 16 k-points, with a search for the band edges over many further k-points): 25 s on 16 vCPUs (AMD EPYC)."]}}